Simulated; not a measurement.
{"material": "amorphous SiO₂/largely crystalline HfO₂ with an oxide layer of Cs, at 3.6×10¹⁴ cations/cm²", "family": "thinner and thicker dipole layers between amorphous silica and largely crystalline hafnia", "design": {"dopant": "Cs", "codopant": null, "share": 50, "cations": 4}, "added_cations_1e14_per_cm2": {"Cs": 3.63}, "method": "Learned potentials made this structure. NEP89 quenched the two films, and PET-MAD relaxed them, and then, with every mass set to 25 u, melted the middle of the stack at 5000 K, held it at 3200 K for 4.5 ps, cooled it to 1400 K in 9 ps and then to 100 K, and relaxed it. r²SCAN at 500 eV (PAW, Γ point, dipole correction) then relaxed it for up to 12 steps, towards 0.12 eV/Å. Atoms tagged 0 stayed where the potentials put them, and those tagged 2 moved as one body. The undoped stacks' and crystalline oxides' values were calculated beforehand in the DFT code, with the same PAW files. A threshold shift is the vacuum step of a blank, which is the same stack with a layer of HfO₂, less this stack's. The blank's layer has as many cations as this one. What HSE06 adds to the blank is taken from a blank with eight. No cell was tested for whether bonds still join the silica to the hafnia.", "check_against_measurements": "At this dose the method failed its check. With La, Al and Y, mean shifts from the blank were 0.165 V off, where predicting no shift gives 0.166, though the three came out in the measured order. From the stack with no layer, which wasn't the check's zero, they were 0.05 V off. The measured values were interpolated or scaled from other doses, and the other elements and quantities are unchecked at this one. No measured shift was compared for Cs.", "limits": "There is no silicon channel, gate metal or fixed charge, and the layer was put at the interface by hand. The potentials have no explicit long-range electrostatics. PET-MAD's energies favour large dipoles more than r²SCAN's do, so it probably exaggerates differences between layers. The slab's free faces can set its gap. The melt's height is fixed by an assumed volume for each oxide, which the added thickness mostly repeats.", "note": "This is one small glass. Its step scatters from glass to glass by 0.6 to 1.2 V, depending on the layer, so only the mean of many is a prediction. A state's shares are as the DFT code divides it among the atoms, and another division would give other shares.", "zero_of_the_shifts": "The blank only adds HfO₂ to HfO₂, which should shift nothing, yet its vacuum step lies 0.21 ± 0.05 V from that of the stack with no layer, for an unknown cause. So the zero of these shifts is unsure by about that much, and those from the blank were mostly more negative than the measured ones.", "threshold_shift_of_all_cells_V": {"mean": -1.535, "standard_error": 0.116, "cells": 126, "mean_from_the_stack_with_no_layer": -1.317}, "r2SCAN": {"vacuum_step_hafnia_less_silica_eV": -0.918, "slab_gap_eV": 3.485, "highest_filled_state_shares": {"Si": 0.05, "O": 0.93, "Hf": 0.0, "Cs": 0.02}, "lowest_empty_state_shares": {"Si": 0.02, "O": 0.53, "Hf": 0.25, "Cs": 0.19}, "threshold_shift_V": -0.263, "largest_force_left_eV_per_angstrom": 0.103, "dopants": {"Cs": {"effective_coordination_number": 5.43, "oxygen_bond_angstrom": 3.109, "share_of_its_oxygens_on_Si": 0.56, "share_of_its_oxygens_on_Hf": 0.44}}, "Si_O_Si_bridges": 47, "oxygens_on_one_Si": 2, "O_O_bonds": 0}, "structure_from_the_learned_potentials": {"cell_angstrom": [10.5, 10.5, 28.0], "elements": "Si O O O O O O O O O Si Si O Si O O O O O Si O O Si Si Si O O Si O O O O O Si Si Si Si O O O Si O Si O O Si O Si O O O O O O O Si Si O O Si O Si Si O O Si O O O O O Si Hf Hf O Hf Hf O O O Hf O Hf O O O O O O O O O O O Hf Hf O O O O O O O O O O O Hf O O O Hf O Hf Hf O Hf O O Hf O Hf Hf O O Hf O O Hf O O Hf Hf O Hf O O O Hf O Hf O O Hf Cs Cs Cs O Cs O", "tags": "010010000000111110100001100110100011110101010110101010110010011000011110111212122212222222211122112221121221121212111212122211122111212111121221111111", "positions_angstrom": [[1.001, 0.464, 6.008], [0.783, 9.169, 9.714], [0.733, 9.462, 5.381], [10.414, 1.648, 5.667], [0.189, 10.014, 12.12], [9.079, 9.995, 8.345], [3.467, 5.588, 7.22], [7.79, 6.24, 5.02], [2.524, 7.428, 5.395], [0.857, 7.606, 7.333], [3.625, 1.691, 6.472], [9.263, 5.832, 5.603], [8.718, 1.361, 12.081], [4.115, 9.459, 11.267], [6.114, 1.946, 12.089], [7.628, 3.918, 11.971], [7.296, 6.582, 11.448], [1.061, 4.887, 7.57], [0.583, 7.464, 11.836], [0.24, 6.236, 7.963], [2.949, 3.075, 6.958], [9.174, 3.035, 7.7], [0.988, 7.881, 5.73], [8.104, 5.202, 11.094], [3.226, 4.537, 10.998], [4.939, 6.402, 5.072], [7.831, 2.153, 5.642], [10.34, 1.104, 11.683], [0.227, 6.32, 9.553], [4.55, 7.909, 7.152], [4.838, 1.772, 9.856], [6.599, 3.22, 7.7], [0.977, 0.293, 7.614], [2.572, 4.368, 7.833], [7.579, 2.343, 11.5], [0.068, 10.406, 8.909], [0.489, 6.008, 11.112], [7.397, 8.952, 10.196], [10.41, 6.859, 5.01], [5.33, 8.458, 11.77], [3.802, 6.824, 6.187], [7.731, 2.315, 9.889], [9.294, 2.764, 6.076], [8.045, 4.803, 9.508], [5.089, 1.95, 5.804], [6.4, 7.746, 10.732], [2.951, 4.197, 9.392], [7.906, 3.385, 8.677], [0.75, 2.121, 12.404], [3.947, 0.714, 7.705], [4.124, 0.394, 12.034], [9.305, 6.053, 7.227], [10.417, 1.075, 10.018], [6.349, 5.993, 7.182], [1.689, 5.02, 11.483], [4.606, 1.844, 11.448], [7.565, 9.588, 8.676], [6.233, 4.165, 5.245], [4.312, 5.533, 11.5], [6.339, 5.727, 5.575], [6.504, 0.295, 8.45], [4.96, 0.493, 8.893], [1.055, 8.921, 11.296], [2.498, 0.951, 5.56], [7.126, 8.416, 7.657], [6.422, 2.822, 6.113], [9.533, 4.225, 5.35], [9.602, 5.399, 11.682], [5.661, 7.121, 9.453], [3.589, 3.045, 11.739], [4.418, 9.69, 9.699], [5.906, 7.376, 7.887], [1.828, 2.881, 18.834], [8.787, 2.952, 18.818], [8.823, 1.487, 17.27], [8.832, 7.109, 22.561], [5.321, 8.113, 18.796], [1.828, 8.363, 20.977], [5.075, 6.796, 17.233], [1.832, 0.389, 21.171], [3.581, 9.775, 21.46], [5.331, 8.363, 20.979], [7.112, 5.619, 17.231], [0.084, 5.959, 22.984], [3.581, 3.152, 22.932], [8.831, 5.637, 21.175], [0.081, 8.399, 22.933], [5.329, 3.113, 20.975], [7.077, 3.151, 22.931], [7.08, 8.402, 22.936], [3.582, 0.712, 22.985], [0.11, 7.013, 19.186], [5.253, 4.3, 17.301], [7.078, 9.53, 19.296], [3.581, 4.524, 21.46], [0.081, 9.774, 21.463], [1.825, 1.479, 17.26], [9.07, 6.801, 17.2], [0.082, 3.151, 22.93], [7.08, 0.712, 22.99], [1.832, 3.114, 20.975], [5.314, 9.528, 17.312], [3.58, 4.261, 19.333], [3.582, 5.962, 22.988], [1.85, 9.533, 17.336], [8.83, 8.364, 20.979], [5.333, 0.388, 21.171], [0.077, 0.328, 17.732], [5.348, 1.484, 17.269], [5.33, 5.638, 21.172], [8.832, 9.533, 17.311], [7.081, 9.774, 21.465], [3.583, 9.544, 19.297], [1.833, 7.109, 22.559], [5.381, 2.954, 18.811], [0.083, 4.27, 19.326], [7.082, 0.318, 17.737], [8.83, 0.387, 21.176], [7.036, 5.994, 15.406], [5.332, 1.859, 22.559], [7.084, 7.053, 18.795], [8.831, 1.86, 22.56], [5.33, 7.109, 22.561], [7.079, 5.962, 22.985], [3.587, 1.774, 19.107], [3.584, 0.334, 17.738], [7.084, 1.734, 19.124], [0.082, 0.712, 22.986], [1.832, 1.861, 22.558], [3.547, 7.008, 19.21], [0.085, 9.544, 19.289], [3.552, 5.563, 17.791], [7.08, 4.525, 21.46], [0.074, 1.77, 19.106], [0.082, 4.525, 21.46], [8.91, 4.304, 17.31], [7.082, 4.234, 19.258], [1.824, 4.263, 17.348], [8.841, 8.118, 18.782], [1.834, 5.639, 21.169], [0.109, 5.575, 17.77], [3.577, 8.402, 22.93], [8.83, 3.113, 20.977], [1.836, 8.15, 18.838], [0.29, 3.671, 14.431], [8.919, 7.897, 14.282], [5.353, 4.183, 14.046], [1.843, 6.732, 17.281], [4.525, 7.972, 14.657], [2.663, 8.857, 11.584]]}, "structure_after_r2SCAN": {"cell_angstrom": [10.5, 10.5, 28.0], "elements": "Si O O O O O O O O O Si Si O Si O O O O O Si O O Si Si Si O O Si O O O O O Si Si Si Si O O O Si O Si O O Si O Si O O O O O O O Si Si O O Si O Si Si O O Si O O O O O Si Hf Hf O Hf Hf O O O Hf O Hf O O O O O O O O O O O Hf Hf O O O O O O O O O O O Hf O O O Hf O Hf Hf O Hf O O Hf O Hf Hf O O Hf O O Hf O O Hf Hf O Hf O O O Hf O Hf O O Hf Cs Cs Cs O Cs O", "tags": "010010000000111110100001100110100011110101010110101010110010011000011110111212122212222222211122112221121221121212111212122211122111212111121221111111", "positions_angstrom": [[1.001, 0.464, 6.008], [0.773, 9.202, 9.715], [0.733, 9.462, 5.381], [10.414, 1.648, 5.667], [0.276, 10.115, 12.119], [9.079, 9.995, 8.345], [3.467, 5.588, 7.22], [7.79, 6.24, 5.02], [2.524, 7.428, 5.395], [0.857, 7.606, 7.333], [3.625, 1.691, 6.472], [9.263, 5.832, 5.603], [8.698, 1.328, 12.062], [4.129, 9.48, 11.234], [6.113, 1.988, 12.103], [7.685, 3.926, 11.976], [7.288, 6.574, 11.434], [1.061, 4.887, 7.57], [0.569, 7.528, 11.833], [0.24, 6.236, 7.963], [2.949, 3.075, 6.958], [9.174, 3.035, 7.7], [0.988, 7.881, 5.73], [8.122, 5.213, 11.079], [3.222, 4.557, 10.966], [4.939, 6.402, 5.072], [7.831, 2.153, 5.642], [10.346, 1.182, 11.668], [0.24, 6.369, 9.545], [4.55, 7.909, 7.152], [4.849, 1.797, 9.855], [6.599, 3.22, 7.7], [0.977, 0.293, 7.614], [2.572, 4.368, 7.833], [7.582, 2.356, 11.504], [0.061, 10.431, 8.907], [0.501, 6.072, 11.102], [7.406, 8.949, 10.197], [10.41, 6.859, 5.01], [5.336, 8.487, 11.756], [3.802, 6.824, 6.187], [7.724, 2.322, 9.893], [9.294, 2.764, 6.076], [8.052, 4.806, 9.499], [5.089, 1.95, 5.804], [6.399, 7.746, 10.731], [2.911, 4.165, 9.389], [7.906, 3.385, 8.677], [0.651, 2.267, 12.412], [3.947, 0.714, 7.705], [4.128, 0.425, 11.999], [9.305, 6.053, 7.227], [10.426, 1.118, 10.005], [6.349, 5.993, 7.182], [1.715, 5.103, 11.478], [4.614, 1.893, 11.444], [7.565, 9.588, 8.676], [6.233, 4.165, 5.245], [4.337, 5.556, 11.364], [6.339, 5.727, 5.575], [6.504, 0.295, 8.45], [4.966, 0.518, 8.89], [1.068, 8.973, 11.288], [2.498, 0.951, 5.56], [7.126, 8.416, 7.657], [6.422, 2.822, 6.113], [9.533, 4.225, 5.35], [9.62, 5.438, 11.644], [5.661, 7.137, 9.449], [3.587, 3.084, 11.738], [4.423, 9.707, 9.676], [5.906, 7.376, 7.887], [1.486, 4.1, 18.538], [8.46, 4.168, 18.519], [8.495, 2.711, 16.971], [8.498, 8.335, 22.269], [4.996, 9.34, 18.534], [1.494, 9.589, 20.684], [4.793, 7.978, 17.026], [1.498, 1.614, 20.879], [3.247, 11.001, 21.168], [4.997, 9.589, 20.686], [6.762, 6.825, 16.995], [-0.25, 7.185, 22.692], [3.247, 4.378, 22.639], [8.497, 6.862, 20.883], [-0.253, 9.625, 22.641], [4.996, 4.338, 20.683], [6.743, 4.377, 22.639], [6.746, 9.627, 22.644], [3.248, 1.938, 22.693], [-0.225, 8.228, 18.889], [4.894, 5.491, 17.025], [6.745, 10.758, 19.01], [3.247, 5.75, 21.168], [-0.253, 11.0, 21.171], [1.48, 2.703, 16.966], [8.708, 8.012, 16.925], [-0.252, 4.376, 22.637], [6.746, 1.938, 22.698], [1.498, 4.34, 20.683], [4.987, 10.733, 17.026], [3.231, 5.473, 19.046], [3.248, 7.187, 22.695], [1.513, 10.755, 17.057], [8.496, 9.589, 20.686], [4.999, 1.613, 20.879], [-0.261, 1.537, 17.452], [5.015, 2.698, 16.97], [4.996, 6.864, 20.88], [8.494, 10.753, 17.024], [6.747, 11.0, 21.173], [3.251, 10.766, 19.003], [1.499, 8.334, 22.266], [5.04, 4.154, 18.52], [-0.247, 5.491, 19.03], [6.753, 1.535, 17.447], [8.496, 1.613, 20.884], [6.648, 7.094, 15.151], [4.998, 3.085, 22.266], [6.763, 8.281, 18.558], [8.497, 3.085, 22.268], [4.997, 8.335, 22.269], [6.746, 7.188, 22.693], [3.248, 2.987, 18.804], [3.248, 1.549, 17.445], [6.753, 2.954, 18.824], [-0.252, 1.937, 22.693], [1.498, 3.086, 22.266], [3.207, 8.228, 18.929], [-0.251, 10.757, 19.003], [3.216, 6.775, 17.524], [6.746, 5.75, 21.168], [-0.263, 2.982, 18.818], [-0.252, 5.75, 21.167], [8.595, 5.507, 17.016], [6.746, 5.456, 18.948], [1.486, 5.48, 17.05], [8.506, 9.339, 18.498], [1.5, 6.864, 20.876], [-0.23, 6.801, 17.482], [3.243, 9.628, 22.638], [8.496, 4.339, 20.684], [1.503, 9.367, 18.548], [0.1, 4.096, 14.321], [8.509, 8.912, 14.026], [5.376, 4.768, 13.95], [1.519, 7.957, 16.999], [4.21, 9.053, 14.57], [2.675, 8.888, 11.555]]}, "run_times": ["melt and quench of 2 cells with the learned potential PET-MAD, 64 runs (150 atoms): 2,106 to 4,467 s each on 4 vCPUs (AMD EPYC, Intel Xeon).", "r²SCAN relaxation, 127 runs (150 atoms): 109 to 1,030 s each on 16 vCPUs (AMD EPYC, Intel Xeon).", "HSE06 single point, 4 runs (150 atoms): 405 to 669 s each on 16 vCPUs (AMD EPYC, Intel Xeon)."]}